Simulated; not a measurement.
{"formula": "MgAl2O4", "space_group": "Fd-3m", "property": "the phonon spectrum, its stability, and the vibrational entropy and zero-point energy", "method": {"name": "harmonic phonons, starting from the crystal as relaxed in r²SCAN", "program": "dft", "settings": {"functional": "PBEsol"}, "run_in": "PBEsol", "as_run": ["The crystal was first relaxed again in that method, from 9.43 to 9.51 Å³ per atom.", "The LO–TO splitting is from Born charges and ε∞ found by perturbation theory with PBEsol."], "by_quantity": ["standard entropy: PBEsol, harmonic, at 298 K, on the crystal relaxed again in that", "heat capacity: PBEsol, harmonic, at constant volume, at 298 K, on the crystal relaxed again in that", "highest phonon at Γ without LO–TO splitting: PBEsol, harmonic, on the crystal relaxed again in that"], "in_general": "Force constants come from frozen waves, after relaxing the crystal again if the functional is another, and the LO–TO splitting from Born charges. Anharmonicity is left out, so a structure that heat keeps stable can have imaginary modes. Soft modes depend strongly on the cell, and therefore on the functional. Nine in ten simple crystals' entropies lie within 6% of measured ones (76 tests; CRC Handbook; Robie and Hemingway, 1995). The DFT code gives the forces and Born charges. Our own scripts find the force constants and frequencies at the calculated wavevectors. phonopy interpolates between them, and the scripts sum over its modes."}, "notes": ["Harmonic phonons with PBEsol, by frozen waves at 8 distinct wavevectors, interpolated by phonopy from a superlattice that is at least 22 Å across. The crystal was first relaxed again in that method, from 9.43 to 9.51 Å³ per atom. The LO–TO splitting is from Born charges and ε∞ found by perturbation theory with PBEsol.", "Dispersion: every mode's frequency in cm⁻¹ along three lines from Γ, in the reciprocal axes of the conventional cell, up to the wave that doubles the primitive cell. A point with * is interpolated. At ζ = 0 the modes have the field of a long wave along that line."], "values": {"has_no_imaginary_phonon_by_PBEsol": true, "lowest_optical_phonon_at_Γ_(negative_if_imaginary)_by_PBEsol_in_cm⁻¹": 254, "highest_phonon_at_Γ_without_the_LO_shift_by_PBEsol_in_cm⁻¹": 742, "lowest_phonon_among_the_waves_that_double_the_cell_(negative_if_imaginary)_by_PBEsol_in_cm⁻¹": 137, "most_imaginary_phonon_(negative_or_0_if_there_is_none)_by_PBEsol_in_cm⁻¹": 0, "top_of_the_phonon_spectrum_by_PBEsol_in_cm⁻¹": 827, "mean_phonon_frequency_by_PBEsol_in_cm⁻¹": 459, "ratio_of_the_lowest_phonon_gap's_upper_edge_to_its_lower_(1_if_there_is_no_gap)_by_PBEsol": 1, "zero-point_energy_by_PBEsol_in_meV_per_atom": 85.3, "vibrational_entropy_at_298_K_by_PBEsol_in_J/(K·mol_of_atoms)": 11.9, "harmonic_heat_capacity_at_298_K_by_PBEsol_in_J/(K·mol_of_atoms)": 16.7}, "structure": {"origin_choice": 2, "cell": {"a": 8.084}, "sites": [["Mg", "8a", 0.125, 0.125, 0.125], ["Al", "16d", 0.5, 0.5, 0.5], ["O", "32e", 0.2636, 0.2636, 0.2636]], "relaxed_in": "r²SCAN", "starting_structure": "a measured one from the Crystallography Open Database"}, "notes_on_the_results": {"notes": ["Structure in PBEsol: {\"group\": \"Fd-3m\", \"origin\": 2, \"cell\": {\"a\": 8.106}, \"sites\": [[\"Mg\", \"8a\", 0.125, 0.125, 0.125], [\"Al\", \"16d\", 0.5, 0.5, 0.5], [\"O\", \"32e\", 0.2635, 0.2635, 0.2635]]} Neighbours: Mg has 4 O at 1.95 Å [MgO₄ tetrahedron]. Al has 6 O at 1.92 Å [AlO₆ octahedron, angles 83 to 97°]. O has 3 Al at 1.92 Å and 1 Mg at 1.95 Å. The shortest Al–Al distance is 2.87 Å, Mg–Al 3.36 Å and Mg–Mg 3.51 Å.", "Stability: no mode is imaginary at the wavevectors that were calculated, and the interpolation finds none between them, though it can miss a weak instability to a uniform strain.", "At Γ the optical modes are at 254 (×3), 295 (×3), 305 (×3), 335 (×3), 384 (×2), 395 (×2), 448 (×3), 468 (×3), 542 (×3), 567 (×3), 579 (×2), 645, 648 (×3), 660 (×3), 727 and 742 cm⁻¹. That is without the field of a longitudinal wave, with which the highest is 827 cm⁻¹. No mode elsewhere is higher.", "On the zone's boundary, where a wave doubles the cell, the lowest mode at each point is 137 cm⁻¹ at L and 184 cm⁻¹ at X. The softest has 45% of its kinetic energy on O, 43% on Al and 12% on Mg, and moves the atoms mostly across the wavevector.", "The spectrum has no gap wider than 6 cm⁻¹.", "The mean frequency is 459 cm⁻¹. By element it is 370 for Mg, 419 for Al and 501 for O. At 298 K the root-mean-square displacement along one axis is 0.065 Å for Mg, 0.059 Å for Al and 0.064 Å for O.", "The zero-point energy is 85.3 meV per atom, and the vibrational free energy, with it, is 72 meV per atom at 298 K, 12 at 600 K and −122 at 1000 K. At 298 K the entropy is 11.9 and the heat capacity at constant volume 16.7 J/(K·mol of atoms), which is 67% of 3R. These leave out anharmonicity and thermal expansion.", "Along (ζ, 0, 0), ζ = 0: 0 (×3), 254 (×3), 296 (×2), 300, 305 (×3), 335 (×3), 384 (×2), 395 (×2), 448 (×3), 468 (×2), 542 (×3), 565, 567 (×2), 579 (×2), 603, 645, 648 (×3), 660 (×2), 727, 742, 827; ζ = 1/2: 123 (×2), 176, 234 (×2), 273, 288, 301 (×2), 323, 326 (×2), 330, 368 (×2), 382, 389, 418, 430, 445 (×2), 475, 475 (×2), 491 (×2), 520, 524, 565, 571, 597 (×2), 600, 619, 637 (×2), 660 (×2), 677, 743, 747, 799; ζ = 1: 184 (×2), 216 (×2), 290 (×2), 307 (×2), 316 (×2), 334 (×2), 374 (×2), 383 (×2), 419 (×2), 420 (×2), 433 (×2), 483 (×2), 485 (×2), 518 (×2), 526 (×2), 628 (×2), 630 (×2), 639 (×2), 647 (×2), 689 (×2), 768 (×2).", "Along (ζ, ζ, 0), ζ = 0: as above; ζ = 1/2: 119, 177, 216, 231, 252, 274, 282, 296, 305, 320, 324, 346, 364, 374, 381, 391, 413, 420, 424, 440, 449, 454, 461, 475, 476, 486, 513, 545, 546, 569, 586, 589, 598, 605, 635, 638, 642, 659, 697, 750, 759, 791; ζ = 1: 184 (×2), 216 (×2), 290 (×2), 307 (×2), 316 (×2), 334 (×2), 374 (×2), 383 (×2), 419 (×2), 420 (×2), 433 (×2), 483 (×2), 485 (×2), 518 (×2), 526 (×2), 628 (×2), 630 (×2), 639 (×2), 647 (×2), 689 (×2), 768 (×2).", "Along (ζ, ζ, ζ), ζ = 0: as above; ζ = 1/4: 84 (×2), 178, 242 (×2), 247, 298 (×2), 306, 310 (×2), 336, 346 (×2), 355, 402 (×2), 412 (×2), 438, 458 (×2), 474 (×2), 474, 519 (×2), 569 (×2), 570, 576 (×2), 586, 623, 641 (×2), 651 (×2), 686, 737, 753, 817; ζ = 1/2: 137 (×2), 208 (×2), 242, 277, 296 (×2), 341 (×2), 350, 353 (×2), 355, 380, 384, 415 (×2), 422, 430 (×2), 471 (×2), 477 (×2), 494 (×2), 557, 560, 566 (×2), 575 (×2), 633, 638 (×2), 639 (×2), 695, 747, 778, 795."]}, "run_times": {"this_calculation": ["PBEsol single point, 50 runs: from 1 s (14 atoms, 4×4×4 k-mesh) to 68 s (56 atoms, 16 k-points) on 4 vCPUs (Intel Xeon), summing to 22 min.", "PBEsol relaxation (14 atoms, 4×4×4 k-mesh, 4 steps): 3 s on 4 vCPUs (Intel Xeon).", "PBEsol single point with band energies, 2 runs (14 atoms, 4×4×4 k-mesh): 2 s (bands at 9 k-points) and 14 s (bands at 33 k-points) on 4 vCPUs (Intel Xeon).", "PBEsol DFPT permittivity and Born charges with their ground state (14 atoms, 4×4×4 k-mesh, 4×4×4 k-mesh for the field's response in a reduced basis): 25 s on 4 vCPUs (Intel Xeon).", "phonopy, phonon spectrum and thermal properties from given force constants (14 atoms): 5 s on 4 vCPUs (AMD EPYC).", "phonopy, phonon dispersion from given force constants (14 atoms): 2 s on 4 vCPUs (AMD EPYC).", "Together these used 90 vCPU-minutes."]}}